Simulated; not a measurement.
{"formula": "LaTiO2N", "space_group": "I2_12_12_1", "property": "Bader charges", "method": {"name": "r²SCAN, with Bader's analysis of the density", "program": "our DFT code", "known_error": "In our tests on over 100 crystals, our DFT code's and VASP's mean charges of an element differed by 0.01 e in the median, and by about 0.3 e at most, in perchlorates, where our DFT code's match a calculation with all the electrons."}, "notes": ["A Bader charge is not an oxidation state: in a salt it's usually smaller, and in an alloy it also counts how the atoms share the space.", "Our own script averages the atoms' charges, and gives any maximum of the density on a bond between two like atoms of a non-metal or metalloid to those atoms.", "The remaining notes are on the crystal's structure and ground state.", "The gap in r²SCAN is typically 20 to 30% too narrow, by our tests."], "values": {"mean_charges_e": {"La": 2.08, "Ti": 2.2, "O": -1.35, "N": -1.59}, "mean_basin_volumes_Å3": {"La": 17.6, "Ti": 7.0, "O": 12.1, "N": 12.8}}, "structure": {"cell": {"a": 5.614, "b": 5.629, "c": 7.778}, "sites": [["La", "4b", 0.25, 0.0072, 0], ["Ti", "4a", 0.7302, 0, 0.25], ["O", "4b", 0.25, 0.5727, 0], ["O", "4c", 0, 0.25, 0.2062], ["N", "4c", 0, 0.25, 0.7849]], "relaxed_in": "r²SCAN", "starting_structure": "a calculated one from the Materials Project"}, "ground_state": {"method": "r²SCAN", "program": "our DFT code", "energy_above_hull_meV_per_atom": 0, "magnetic_order": "none"}, "run_times": {"this_property": ["Our DFT code, r²SCAN single point with Bader charges (10 atoms, 300 k-points): 15 s on 4 vCPUs (AMD EPYC)."]}}